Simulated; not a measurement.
{"formula": "Zr3TaRu4", "space_group": "R-3m", "property": "relaxed structure and formation energy", "method": {"name": "r²SCAN", "program": "dft", "known_error": "On alloys and other crystals with few anions or none in our tests, it missed measured formation enthalpies by 0.05 eV per atom and volumes by 1.5% on average. Its competing phases and elements may have used any of our builds. Put on one zero, their energies agreed within 0.13 meV per atom in nine of ten, but about one magnetic run in fifty ended in another state."}, "notes": ["A learned potential took the relaxation's first steps, and DFT finished it. No distortion of lower symmetry was looked for, except any that an order of spins or orbitals brings, so the crystal may be unstable against one.", "The values with spin–orbit coupling rest on a further run, with no atom moved. All the others leave it out.", "The hull is built from a list of measured and predicted phases of these elements, in the same method. Most of those were relaxed by a learned potential and then loosely by DFT, which in a few left the potential's cell as it was.", "In our tests the cohesive energies of 22 transition metals missed by 0.4 eV per atom on average, and a compound carries its elements' errors in proportion.", "The states at the Fermi level are averaged over about 0.1 eV.", "A label such as Zr1 counts that element's sites, in the structure's order.", "The formation energy is relative to ω-Zr (lower in r²SCAN than its usual form), bcc Ta and hcp Ru.", "Our list of phases has no other structure of this formula, so none was compared."], "values": {"formation_energy_eV_per_atom": -0.627, "energy_above_hull_meV_per_atom": 20, "cohesive_energy_eV_per_atom": 6.9, "band_gap_eV": 0.0, "states_at_fermi_level_per_eV_per_atom": 0.47, "unenhanced_sommerfeld_coefficient_mJ_per_K2_per_mol_of_atoms": 1.11, "density_g_per_cm3": 10.58, "volume_Å3_per_atom": 16.85, "magnetic_order": "none", "formation_energy_with_spin_orbit_eV_per_atom": -0.629, "band_gap_with_spin_orbit_eV": 0.0, "states_at_fermi_level_with_spin_orbit_per_eV_per_atom": 0.48, "dimensions_of_bonding": 3, "is_polar": false, "nearest_neighbours_Å": {"Zr–Ru": 2.73, "Ta–Ru": 2.75}, "neighbours": {"Zr1": "8 Ru (6 at 2.81 and 2 at 2.84 Å) and 6 Zr at 3.24 Å", "Zr2": "8 Ru at 2.73 to 2.87 Å, 3 Ta at 3.22 Å and 3 Zr at 3.24 Å", "Ta": "8 Ru (2 at 2.75 and 6 at 2.78 Å) and 6 Zr at 3.22 Å", "Ru1": "5 Zr (1 at 2.73, 3 at 2.80 and 1 at 2.84 Å), 3 Ta at 2.78 Å and 6 Ru (3 at 3.18 and 3 at 3.23 Å)", "Ru2": "1 Ta at 2.75 Å, 7 Zr (3 at 2.79, 3 at 2.81 and 1 at 2.87 Å) and 6 Ru (3 at 3.23 and 3 at 3.28 Å)"}, "lowest_mixture_of_other_formulas": [{"formula": "ZrRu", "space_group": "Pm-3m", "share_of_atoms": 0.75, "formation_energy_eV_per_atom": -0.72, "structure_is_from": "the Materials Project"}, {"formula": "TaRu", "space_group": "P2/m", "share_of_atoms": 0.25, "formation_energy_eV_per_atom": -0.429, "structure_is_from": "our own calculations"}], "energy_above_that_mixture_meV_per_atom": 20}, "structure": {"cell": {"a": 4.565, "c": 22.405}, "sites": [["Zr", "3a", 0, 0, 0], ["Zr", "6c", 0, 0, 0.2489], ["Ta", "3b", 0, 0, 0.5], ["Ru", "6c", 0, 0, 0.1268], ["Ru", "6c", 0, 0, 0.3771]], "relaxed_in": "r²SCAN", "before_relaxation": {"source": "a guess, made by putting other elements into another crystal's structure, and relaxing or resizing it with learned potentials", "space_group": "R-3m", "cell": {"a": 4.591, "c": 22.462}, "sites": [["Zr", "3a", 0, 0, 0], ["Zr", "6c", 0, 0, 0.2495], ["Ta", "3b", 0, 0, 0.5], ["Ru", "6c", 0, 0, 0.1276], ["Ru", "6c", 0, 0, 0.3778]]}}, "notes_on_the_results": {"notes": ["The relaxed crystal is itself among the listed phases, one built by analogy with a form of Zr₃Ru₄In.", "No lower state came from starting with parallel or opposed spins."]}, "run_times": {"relaxation_and_ground_state": ["The learned potential PET-MAD, first guess at the structure, which DFT may not use (8 atoms): 15 s on 4 vCPUs (AMD EPYC).", "r²SCAN single point, 11 runs: from 7 s (8 atoms, 256 k-points, light settings) to 29 s (16 atoms, 128 k-points, spin-polarised, light settings) on 4 vCPUs (AMD EPYC), summing to 2.8 min.", "r²SCAN relaxation (8 atoms, 256 k-points, 6 steps): 14 s on 4 vCPUs (AMD EPYC).", "r²SCAN single point with band energies (8 atoms, 392 k-points, bands at 180 k-points): 9 s on 16 vCPUs (AMD EPYC).", "r²SCAN single point with density of states (8 atoms, 196 k-points, 1,568-point k-mesh for the density of states): 15 s on 4 vCPUs (AMD EPYC).", "r²SCAN+SOC single point with density of states (8 atoms, 196 k-points, 1,568-point k-mesh for the density of states): 19 s on 16 vCPUs (AMD EPYC).", "Together these used 22 vCPU-minutes."]}}